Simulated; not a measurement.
{"formula": "Y8AsP3Te3", "space_group": "R-3m", "property": "plasma frequency and Fermi velocity", "method": {"name": "r²SCAN+rVV10", "program": "The DFT code and BoltzTraP2 26.3.1", "known_error": "In our tests on 28 metals, its plasma frequencies missed the measured ones by 13% in the median and were mostly too high, most of all in the magnets Fe and FeSn, at 1.7 and 2.6 times the measured."}, "notes": ["BoltzTraP2 interpolated the bands from 417 irreducible k-points. The sums over the Fermi surface are at 300 K, without spin–orbit coupling. The plasma frequency is Drude's, unscreened. All electrons are taken to have one mean free path λ, which isn't calculated. Correlations that make electrons heavier are left out."], "values": {"plasma_frequency_eV": 2.65, "rms_fermi_velocity_1e5_m_per_s": 3.9, "resistivity_times_mean_free_path_1e-16_ohm_m2": 30.9, "lowest_plasma_frequency_eV": 1.75, "highest_plasma_frequency_eV": 3.01, "resistivity_times_mean_free_path_along_best_axis_1e-16_ohm_m2": 24.5, "resistivity_times_mean_free_path_along_worst_axis_1e-16_ohm_m2": 65.0}, "structure": {"cell": {"a": 8.174, "c": 20.828}, "sites": [["Y", "6c", 0, 0, 0.2637], ["Y", "18h", 0.1618, 0.8382, 0.5935], ["As", "3a", 0, 0, 0], ["P", "9e", 0.5, 0, 0], ["Te", "9d", 0.5, 0, 0.5]], "relaxed_in": "r²SCAN+rVV10", "starting_structure": "a calculated one from the Alexandria database"}, "ground_state": {"method": "r²SCAN+rVV10", "program": "dft", "energy_above_hull_meV_per_atom": 55, "magnetic_order": "none"}, "notes_on_the_results": {"notes": ["The plasma frequency is 3.01 eV in the ab plane and 1.75 along c, with a root mean square of 2.65. On their own k-mesh, these sums have 0.47 states per eV and atom at the Fermi level.", "The resistivity times λ is 24.5 × 10⁻¹⁶ Ω m² in the ab plane and 65.0 along c, with a harmonic mean of 30.9."]}, "run_times": {"this_property": ["r²SCAN+rVV10 single point with band energies, 7 runs (15 atoms, 5×5×5 k-mesh): from 13 s (bands at 32 k-points) to 53 s (bands at 320 k-points) on 16 vCPUs, summing to 3.9 min.", "BoltzTraP2, band interpolation and Boltzmann transport, 4 runs (15 atoms, 4 bands): from 3 s (32 irreducible k-points) to 4 s (417 irreducible k-points) on 4 vCPUs (AMD EPYC), summing to 13 s.", "Together these used 62 vCPU-minutes."]}}